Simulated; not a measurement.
{"material": "amorphous SiO₂/largely crystalline HfO₂ with an oxide layer of 50% Nb and 50% Tm", "family": "dipole layers between amorphous silica and largely crystalline hafnia", "design": {"dopant": "Tm", "codopant": "Nb", "share": 50}, "added_cations_1e14_per_cm2": {"Nb": 3.63, "Tm": 3.63}, "method": "Learned potentials made this structure. NEP89 quenched the two films, and PET-MAD relaxed them, and then, with every mass set to 25 u, melted the middle of the stack at 5000 K, held it at 3200 K for 4.5 ps, cooled it to 1400 K in 9 ps and then to 100 K, and relaxed it. r²SCAN in our DFT code at 500 eV (PAW, Γ point, dipole correction) then relaxed it for up to 12 steps, towards 0.12 eV/Å. Atoms tagged 0 stayed where the potentials put them, and those tagged 2 moved as one body. The undoped stacks' and crystalline oxides' values were calculated beforehand in our DFT code, with the same PAW files. A threshold shift is the vacuum step of a blank, which is the same stack with a layer of HfO₂, less this stack's. The learned potential is poor for open 4f shells, so it melted Lu in place of Tm, and only the DFT relaxation tells the two apart. There Tm is trivalent, with its 4f electrons held in the core, so their levels are left out of the gap.", "check_against_measurements": "This method missed its check: for six elements, differences between mean shifts were 0.32 V off, where 0.25 was allowed and predicting no change gives 0.44. That supports a large change's direction, and not its size. The other quantities are unchecked. No measured shift was compared for Nb. No measured shift was compared for Tm.", "limits": "There is no silicon channel, gate metal or fixed charge, and the layer was put at the interface by hand. The potentials have no explicit long-range electrostatics. PET-MAD's energies favour large dipoles more than r²SCAN's do, so it probably exaggerates differences between layers. The slab's free faces can set its gap. The melt's height is fixed by an assumed volume for each oxide, which the added thickness mostly repeats.", "note": "This is one small glass. Its step scatters from glass to glass by 0.6 to 1.2 V, depending on the layer, so only the mean of many is a prediction. A state's shares are as our DFT code divides it among the atoms, and another division would give other shares.", "caution": "Some of these results are doubtful; see the notes after them.", "zero_of_the_shifts": "The blank only adds HfO₂ to HfO₂, which should shift nothing, yet its vacuum step lies 0.26 ± 0.05 V from that of the stack with no layer, for an unknown cause. So the zero of these shifts is unsure by about that much, and those from the blank were mostly more negative than the measured ones. This layer's mean shift is negative from the blank and positive from the stack with no layer, so the calculation doesn't show which way it moves a threshold.", "threshold_shift_of_all_cells_V": {"mean": -0.153, "standard_error": 0.073, "cells": 128, "mean_from_the_stack_with_no_layer": 0.112}, "r2SCAN": {"vacuum_step_hafnia_less_silica_eV": -1.758, "slab_gap_eV": 3.311, "highest_filled_state_shares": {"O": 0.95, "Si": 0.04, "Hf": 0.0, "Tm": 0.01, "Nb": 0.0}, "lowest_empty_state_shares": {"O": 0.32, "Si": 0.0, "Hf": 0.07, "Tm": 0.01, "Nb": 0.61}, "threshold_shift_V": 0.078, "largest_force_left_eV_per_angstrom": 0.188, "dopants": {"Nb": {"effective_coordination_number": 4.81, "oxygen_bond_angstrom": 1.922, "share_of_its_oxygens_on_Si": 0.35, "share_of_its_oxygens_on_Hf": 0.7}, "Tm": {"effective_coordination_number": 5.13, "oxygen_bond_angstrom": 2.198, "share_of_its_oxygens_on_Si": 0.61, "share_of_its_oxygens_on_Hf": 0.48}}, "Si_O_Si_bridges": 39, "oxygens_on_one_Si": 19, "O_O_bonds": 0}, "structure_from_the_learned_potentials": {"cell_angstrom": [10.5, 10.5, 30.0], "elements": "O O Si O O Si O Si Si O O O Si O O O O O O O O O O Si O O O O O Si Si O Si Si O O O O Si O O O O Si Si O Si Si Si O O Si Si O Si O O O Si O O O Si O Si O O Si O O O Si O O Hf O O O Hf O Hf O O O O O O Hf O O Hf O O O O O Hf O Hf O Hf O Hf O Hf Hf O Hf Hf Hf O Hf O O Hf O O Hf O Hf O Hf O O O O O O O O Hf Hf O Hf O O O O Hf O Hf O O O O O Tm O O O O O O Nb Nb Tm O O O Nb Tm O O Tm O Nb O O", "tags": "101110010000011110111100011001100101111000100010100000101101001000011010121221211211122112111121122211222212222121212122112212211112111222211212111111111111111111111111", "positions_angstrom": [[6.785, 7.362, 11.703], [4.267, 9.809, 9.06], [2.151, 2.72, 10.824], [2.366, 9.528, 14.08], [0.716, 2.804, 11.582], [1.011, 0.326, 7.013], [6.202, 9.382, 7.14], [9.514, 9.101, 12.92], [4.406, 6.244, 7.482], [1.91, 1.123, 5.911], [3.037, 5.492, 7.872], [6.726, 3.792, 5.452], [10.164, 8.204, 6.9], [1.207, 6.63, 10.124], [8.657, 9.09, 14.29], [2.04, 4.456, 16.835], [8.258, 3.069, 12.078], [7.624, 4.59, 7.87], [10.452, 10.434, 12.874], [4.412, 9.851, 12.472], [1.924, 3.888, 9.62], [2.787, 1.343, 10.19], [8.337, 10.475, 8.13], [10.288, 6.881, 9.442], [7.386, 8.302, 9.179], [2.528, 1.35, 12.956], [8.616, 9.146, 11.567], [5.408, 3.419, 7.734], [9.9, 5.67, 8.436], [9.012, 9.853, 15.715], [5.911, 6.33, 12.597], [10.489, 1.35, 7.718], [3.357, 1.663, 6.438], [1.245, 6.855, 13.253], [8.288, 2.269, 6.798], [1.103, 5.345, 12.602], [0.267, 7.143, 16.925], [0.201, 2.745, 18.766], [7.897, 7.952, 10.711], [9.252, 4.658, 5.948], [2.946, 2.609, 7.719], [0.332, 9.541, 6.287], [2.332, 9.481, 10.964], [2.288, 4.052, 8.047], [7.985, 3.82, 6.48], [8.599, 2.178, 9.434], [7.504, 2.508, 10.608], [4.647, 9.438, 7.519], [2.779, 10.294, 9.627], [0.233, 6.815, 6.265], [1.908, 10.267, 8.237], [6.268, 4.406, 8.723], [8.918, 1.454, 8.037], [4.84, 5.424, 6.116], [8.786, 4.602, 15.598], [10.433, 8.205, 8.514], [10.462, 7.774, 13.024], [6.645, 3.86, 10.171], [7.622, 9.087, 7.794], [9.067, 6.86, 10.509], [4.16, 0.255, 6.666], [5.475, 5.844, 8.69], [7.117, 3.496, 13.326], [4.175, 7.852, 7.272], [10.364, 5.351, 6.903], [8.543, 8.26, 6.741], [1.026, 4.237, 7.046], [2.988, 9.153, 12.497], [4.622, 5.966, 11.792], [4.233, 2.712, 5.522], [6.445, 1.39, 10.923], [5.255, 3.833, 6.137], [9.462, 4.023, 16.979], [6.649, 0.811, 24.488], [6.527, 2.47, 20.328], [6.652, 4.31, 24.498], [1.398, 0.809, 24.488], [5.131, 2.732, 18.861], [2.694, 9.551, 24.119], [7.208, 0.556, 19.202], [6.577, 6.105, 20.341], [9.419, 2.559, 22.729], [5.05, 5.976, 19.041], [0.388, 2.573, 14.448], [2.182, 1.176, 15.774], [9.091, 7.811, 24.54], [6.697, 6.057, 22.536], [4.057, 0.876, 18.964], [5.839, 4.308, 20.919], [6.694, 9.561, 22.531], [4.057, 7.722, 18.766], [0.295, 0.839, 20.916], [0.29, 7.786, 20.926], [2.74, 7.946, 20.264], [6.698, 2.567, 22.534], [3.166, 7.878, 16.774], [2.978, 9.942, 16.32], [1.446, 6.055, 22.536], [2.696, 2.555, 24.122], [6.65, 7.812, 24.489], [6.597, 9.559, 20.443], [8.345, 3.144, 20.026], [7.945, 9.557, 24.114], [4.166, 9.553, 22.729], [0.032, 0.809, 23.014], [7.946, 2.557, 24.118], [5.581, 6.934, 14.141], [7.946, 6.058, 24.121], [2.695, 6.052, 24.124], [0.031, 7.808, 23.015], [3.839, 7.805, 24.546], [10.25, 3.793, 13.041], [3.844, 4.303, 24.548], [2.59, 9.98, 18.291], [5.28, 7.805, 23.018], [0.181, 4.279, 20.847], [4.168, 6.055, 22.735], [3.644, 4.267, 18.383], [1.398, 7.804, 24.491], [0.035, 4.308, 23.019], [2.755, 0.825, 20.474], [1.365, 9.633, 20.325], [9.09, 0.805, 24.539], [9.417, 9.559, 22.723], [7.826, 8.115, 19.751], [3.838, 0.8, 24.542], [1.448, 2.565, 22.535], [0.005, 5.996, 19.073], [1.82, 6.586, 14.738], [4.652, 0.278, 16.857], [1.53, 6.157, 20.403], [5.285, 4.307, 23.022], [2.689, 4.284, 20.191], [1.486, 2.474, 20.351], [8.596, 8.776, 16.959], [4.171, 2.557, 22.735], [1.444, 9.556, 22.532], [9.094, 4.306, 24.542], [5.28, 0.805, 23.016], [8.014, 5.552, 19.048], [9.484, 7.834, 18.557], [1.401, 4.308, 24.496], [5.505, 7.784, 20.897], [9.418, 6.058, 22.732], [2.682, 2.386, 18.357], [9.888, 5.163, 14.567], [2.743, 5.57, 11.082], [7.888, 0.475, 15.965], [3.389, 3.415, 11.571], [5.094, 9.494, 19.067], [5.857, 2.578, 13.431], [5.403, 0.841, 20.914], [8.141, 3.424, 14.611], [9.501, 4.27, 19.132], [1.841, 6.4, 16.585], [4.671, 1.486, 12.114], [5.813, 7.881, 17.04], [4.626, 5.214, 16.553], [7.585, 5.634, 16.01], [1.221, 0.784, 14.025], [0.932, 2.645, 16.748], [2.557, 7.529, 12.503], [0.038, 10.386, 15.681], [6.685, 10.036, 17.316], [2.602, 6.176, 18.516], [5.864, 6.409, 15.934], [6.867, 5.065, 13.026], [0.044, 9.362, 18.892]]}, "structure_after_r2SCAN": {"cell_angstrom": [10.5, 10.5, 30.0], "elements": "O O Si O O Si O Si Si O O O Si O O O O O O O O O O Si O O O O O Si Si O Si Si O O O O Si O O O O Si Si O Si Si Si O O Si Si O Si O O O Si O O O Si O Si O O Si O O O Si O O Hf O O O Hf O Hf O O O O O O Hf O O Hf O O O O O Hf O Hf O Hf O Hf O Hf Hf O Hf Hf Hf O Hf O O Hf O O Hf O Hf O Hf O O O O O O O O Hf Hf O Hf O O O O Hf O Hf O O O O O Tm O O O O O O Nb Nb Tm O O O Nb Tm O O Tm O Nb O O", "tags": "101110010000011110111100011001100101111000100010100000101101001000011010121221211211122112111121122211222212222121212122112212211112111222211212111111111111111111111111", "positions_angstrom": [[6.88, 7.437, 11.729], [4.267, 9.809, 9.06], [2.22, 2.681, 10.891], [2.131, 9.859, 13.778], [0.66, 2.863, 11.449], [1.011, 0.326, 7.013], [6.202, 9.382, 7.14], [9.516, 9.277, 12.71], [4.406, 6.244, 7.482], [1.91, 1.123, 5.911], [3.037, 5.492, 7.872], [6.726, 3.792, 5.452], [10.164, 8.204, 6.9], [1.214, 6.675, 10.089], [8.729, 9.238, 14.106], [1.823, 4.869, 16.513], [8.174, 3.14, 12.06], [7.624, 4.59, 7.87], [10.296, 10.706, 12.602], [4.367, 9.91, 12.396], [1.944, 3.87, 9.616], [2.935, 1.417, 10.052], [8.337, 10.475, 8.13], [10.288, 6.881, 9.442], [7.386, 8.302, 9.179], [2.45, 1.546, 12.449], [8.618, 9.261, 11.373], [5.408, 3.419, 7.734], [9.9, 5.67, 8.436], [9.001, 10.152, 15.45], [5.841, 6.426, 12.41], [10.489, 1.35, 7.718], [3.357, 1.663, 6.438], [1.218, 7.016, 13.074], [8.288, 2.269, 6.798], [1.108, 5.495, 12.45], [-0.051, 7.862, 16.414], [0.034, 3.105, 18.301], [7.928, 7.98, 10.669], [9.252, 4.658, 5.948], [2.946, 2.609, 7.719], [0.332, 9.541, 6.287], [2.242, 9.588, 10.89], [2.288, 4.052, 8.047], [7.985, 3.82, 6.48], [8.599, 2.178, 9.434], [7.495, 2.498, 10.585], [4.647, 9.438, 7.519], [2.802, 10.356, 9.578], [0.233, 6.815, 6.265], [1.908, 10.267, 8.237], [6.268, 4.406, 8.723], [8.918, 1.454, 8.037], [4.84, 5.424, 6.116], [8.525, 4.986, 15.245], [10.433, 8.205, 8.514], [10.52, 8.005, 12.718], [6.609, 3.826, 10.161], [7.622, 9.087, 7.794], [9.076, 6.841, 10.518], [4.16, 0.255, 6.666], [5.475, 5.844, 8.69], [6.956, 3.55, 13.285], [4.175, 7.852, 7.272], [10.364, 5.351, 6.903], [8.543, 8.26, 6.741], [1.026, 4.237, 7.046], [2.911, 9.284, 12.386], [4.642, 6.216, 11.444], [4.233, 2.712, 5.522], [6.501, 1.319, 10.852], [5.255, 3.833, 6.137], [9.439, 4.556, 16.533], [6.446, 1.257, 23.901], [6.311, 2.941, 19.735], [6.449, 4.757, 23.911], [1.195, 1.255, 23.902], [4.937, 3.109, 18.28], [2.49, 9.998, 23.533], [6.955, 1.002, 18.566], [6.548, 6.609, 19.8], [9.216, 3.005, 22.142], [5.288, 6.472, 18.281], [0.105, 2.913, 14.101], [2.047, 1.666, 15.194], [8.887, 8.257, 23.954], [6.494, 6.504, 21.95], [3.847, 1.281, 18.393], [5.662, 4.787, 20.314], [6.491, 10.007, 21.944], [4.071, 8.104, 18.293], [0.106, 1.29, 20.366], [0.042, 8.102, 20.28], [2.544, 8.399, 19.683], [6.495, 3.014, 21.948], [2.79, 8.323, 16.503], [2.47, 10.312, 15.918], [1.243, 6.501, 21.95], [2.493, 3.001, 23.535], [6.447, 8.258, 23.903], [6.405, 10.047, 19.848], [8.068, 3.65, 19.206], [7.742, 10.004, 23.528], [3.963, 10.0, 22.142], [-0.171, 1.255, 22.428], [7.743, 3.003, 23.532], [5.44, 7.068, 13.892], [7.743, 6.504, 23.535], [2.491, 6.499, 23.537], [-0.172, 8.254, 22.429], [3.636, 8.251, 23.96], [10.115, 4.109, 12.622], [3.641, 4.75, 23.962], [2.186, 10.557, 17.88], [5.077, 8.252, 22.432], [-0.04, 4.797, 20.276], [3.965, 6.502, 22.149], [3.48, 4.591, 17.81], [1.194, 8.251, 23.905], [-0.168, 4.754, 22.432], [2.62, 1.277, 20.003], [1.186, 10.091, 19.735], [8.887, 1.252, 23.953], [9.214, 10.005, 22.136], [7.625, 8.555, 19.359], [3.635, 1.246, 23.955], [1.245, 3.011, 21.948], [0.25, 6.376, 18.265], [1.526, 6.754, 14.625], [4.244, 0.617, 16.362], [1.495, 6.59, 19.862], [5.082, 4.754, 22.436], [2.521, 4.651, 19.705], [1.373, 2.864, 19.826], [8.322, 9.247, 16.697], [3.967, 3.004, 22.148], [1.241, 10.002, 21.946], [8.89, 4.752, 23.955], [5.076, 1.252, 22.43], [8.234, 6.236, 18.72], [9.335, 8.216, 18.202], [1.198, 4.754, 23.91], [5.264, 8.187, 20.28], [9.215, 6.504, 22.146], [2.487, 2.774, 17.821], [9.422, 5.438, 13.992], [2.785, 5.585, 10.926], [7.926, 0.853, 15.437], [3.468, 3.524, 11.496], [4.879, 9.958, 18.535], [5.799, 2.506, 13.36], [5.236, 1.303, 20.354], [7.727, 3.678, 14.708], [9.445, 4.693, 18.596], [1.453, 6.858, 16.478], [4.704, 1.484, 11.939], [5.473, 8.383, 16.514], [4.491, 5.378, 16.104], [7.461, 6.104, 15.782], [1.04, 1.23, 13.567], [0.78, 3.046, 16.294], [2.609, 7.651, 12.487], [0.069, 10.683, 15.434], [6.436, 10.546, 16.624], [2.741, 6.515, 18.117], [5.677, 6.714, 15.698], [6.598, 5.055, 12.843], [-0.249, 9.867, 18.457]]}, "notes_on_the_results": {"known_limit": "Where our DFT code holds a lanthanide's 4f shell in the core, it uses pslibrary's PAW files with an added f projector. That projector was set by agreement with VASP, so a repeat in VASP isn't wholly independent. "}, "run_times": ["melt and quench of 2 cells with the learned potential PET-MAD, 64 runs (168 atoms): 2,195 to 6,364 s each on 4 vCPUs (AMD EPYC, Intel Xeon).", "r²SCAN relaxation in our DFT code, 128 runs (168 atoms): 156 to 834 s each on 16 vCPUs (AMD EPYC, Intel Xeon).", "HSE06 single point in our DFT code, 4 runs (168 atoms): 662 to 961 s each on 16 vCPUs (AMD EPYC)."]}